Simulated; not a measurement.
{"material": "amorphous Al₀.₅Ho₀.₅O₁.₂₉N₀.₁₄ on 4H-SiC", "family": "amorphous insulators on GaN and silicon carbide", "design": {"channel": "4H-SiC", "host": "Ho", "guest": "Al", "share": 0.5, "nitrogen": 0.1}, "what": "one periodic stack of amorphous Al₀.₅Ho₀.₅O₁.₂₉N₀.₁₄ and 4H-SiC(0001), with two interfaces", "formula": "Al22Ho22C120H24N8O66Si120", "method": "Quenched from the melt with the learned potential PET-MAD, and partly relaxed in r²SCAN (our DFT code) with the channel's inner planes held. The barriers use this stack's line-up, HSE06 edges for the channel, and dielectric-dependent PBE0 edges for the vibrating glass. The channel is two mirrored halves, whose backs are capped with hydrogen and face each other across a gap.", "check_against_measurements": {"summary": "Barriers for holes were compared with 18 photoemission values from three groups, mostly of simple oxides on GaN. A change of insulator within one group's values was 0.63 eV off, against 1.03 eV for predicting no change, but among the metal oxides alone it was hardly better than predicting no change. Barriers for electrons failed the same check (1.6 eV off, no better than no change), and oxynitrides, the interface's own dipole and the other properties are unchecked.", "properties": {"barrier for holes": {"bar": "missed, with an error in a change of 0.63 eV, where 0.5 was allowed and predicting no change gives 1.03", "least_change_taken_as_resolved": "0.65 eV"}}, "failed": {"barrier for electrons": "an error in a change of 1.63 eV, against a bar of 0.50 and 1.60 for predicting no change"}}, "known_limit": "Against 12 measured cases on GaN and SiC, ten of this method's conduction edges were within about 0.8 eV, as often high as low. MgO's was about 3 eV too low, and that of an oxide of Al and Ti 1.5 eV too high. So a change in the barrier for electrons between insulators was no better than predicting none. Where our DFT code holds a lanthanide's 4f shell in the core, it uses pslibrary's PAW files with an added f projector. That projector was set by agreement with VASP, so a repeat in VASP isn't wholly independent.", "caveats": ["The learned potential treated Ho as Y. DFT has Ho with its 4f shell in the core, so the edges leave out any 4f levels.", "By our own rule, a cell is partly crystallised if its cations' strongest Bragg peak is over half a perfect crystal's. Glassy ones have 0.15 to 0.4 of it, and some lie between.", "The hybrid's gaps of these glasses can miss those of real films by about 2 eV either way. Silica's is 9.9 eV against a measured 8.9 (Afanas'ev and Stesmans, 2000), and MgO's barriers on GaN are 2.3 eV for holes and 0.1 for electrons, against a measured 1.2 and 2.8 (Supardan and colleagues, 2019)."], "against_photoemission": "This very pair wasn't compared. In the check's Al₂O₃ on 4H-SiC, the insulator's conduction edge over the channel's valence edge is 0.82 eV below one group's measured value, and the barrier for holes is 0.71 eV above one group's measured value. In the check's Al₂Hf₂O₇ on 4H-SiC, the insulator's conduction edge over the channel's valence edge is 0.24 eV below one group's measured value, and the barrier for holes is 1.01 eV above one group's measured value. Nitrogen moves the valence edge, and this design may miss by another amount.", "quench_ps": 13.8, "partly_crystallised": false, "strongest_bragg_peak_of_the_cations": 0.243, "barriers_ev": {"electrons": 0.864, "holes": 1.313}, "r2scan_gap_at_one_k_point_ev": 2.474, "largest_force_left_ev_angstrom": 0.053, "structure_from_learned_potential": {"lattice_angstrom": [[9.228, 5.328, 0.0], [-9.228, 5.328, 0.0], [0.0, 0.0, 46.13]], "sites_fractional": [["Si", 0.0026, 0.5024, 0.5943], ["Si", 0.1774, 0.841, 0.5967], ["Si", 0.0008, 0.0016, 0.5935], ["Si", 0.1696, 0.3361, 0.5914], ["Si", 0.336, 0.6702, 0.592], ["Si", 0.3342, 0.1704, 0.5936], ["Si", 0.5071, 0.5046, 0.5964], ["Si", 0.6698, 0.8368, 0.5948], ["Si", 0.5059, 0.0055, 0.595], ["Si", 0.6693, 0.3342, 0.596], ["Si", 0.8402, 0.6675, 0.5959], ["Si", 0.837, 0.1678, 0.5949], ["C", 0.1686, 0.6713, 0.5809], ["C", 0.3381, 0.0049, 0.5811], ["C", 0.1678, 0.1682, 0.5794], ["C", 0.3388, 0.503, 0.5801], ["C", 0.5038, 0.8373, 0.5807], ["C", 0.5032, 0.3365, 0.5817], ["C", 0.672, 0.6699, 0.582], ["C", 0.8347, 0.0012, 0.5803], ["C", 0.6713, 0.1699, 0.5811], ["C", 0.835, 0.5, 0.5811], ["C", 0.0066, 0.8358, 0.5822], ["C", 0.002, 0.3355, 0.5806], ["Si", 0.1664, 0.6679, 0.5396], ["Si", 0.3338, 0.0005, 0.5398], ["Si", 0.1667, 0.1666, 0.5389], ["Si", 0.3349, 0.5005, 0.5392], ["Si", 0.5011, 0.8344, 0.5396], ["Si", 0.5009, 0.3342, 0.5401], ["Si", 0.6675, 0.6671, 0.5403], ["Si", 0.8331, 0.9999, 0.5395], ["Si", 0.6674, 0.1674, 0.54], ["Si", 0.8332, 0.4998, 0.54], ["Si", 0.0014, 0.8333, 0.5403], ["Si", 0.9997, 0.3335, 0.5394], ["C", 0.1667, 0.5, 0.526], ["C", 0.3333, 0.8333, 0.526], ["C", 0.1667, 1.0, 0.526], ["C", 0.3333, 0.3333, 0.526], ["C", 0.5, 0.6667, 0.526], ["C", 0.5, 0.1667, 0.526], ["C", 0.6667, 0.5, 0.526], ["C", 0.8333, 0.8333, 0.526], ["C", 0.6667, 1.0, 0.526], ["C", 0.8333, 0.3333, 0.526], ["C", 0.0, 0.6667, 0.526], ["C", 0.0, 0.1667, 0.526], ["Si", 0.1667, 0.5, 0.4849], ["Si", 0.3333, 0.8333, 0.4849], ["Si", 0.1667, 1.0, 0.4849], ["Si", 0.3333, 0.3333, 0.4849], ["Si", 0.5, 0.6667, 0.4849], ["Si", 0.5, 0.1667, 0.4849], ["Si", 0.6667, 0.5, 0.4849], ["Si", 0.8333, 0.8333, 0.4849], ["Si", 0.6667, 1.0, 0.4849], ["Si", 0.8333, 0.3333, 0.4849], ["Si", 0.0, 0.6667, 0.4849], ["Si", 0.0, 0.1667, 0.4849], ["C", 0.1667, 0.6667, 0.4712], ["C", 0.3333, 0.0, 0.4712], ["C", 0.1667, 0.1667, 0.4712], ["C", 0.3333, 0.5, 0.4712], ["C", 0.5, 0.8333, 0.4712], ["C", 0.5, 0.3333, 0.4712], ["C", 0.6667, 0.6667, 0.4712], ["C", 0.8333, 0.0, 0.4712], ["C", 0.6667, 0.1667, 0.4712], ["C", 0.8333, 0.5, 0.4712], ["C", 0.0, 0.8333, 0.4712], ["C", 0.0, 0.3333, 0.4712], ["Si", 0.1667, 0.6667, 0.4303], ["Si", 0.3333, 0.0, 0.4303], ["Si", 0.1667, 0.1667, 0.4303], ["Si", 0.3333, 0.5, 0.4303], ["Si", 0.5, 0.8333, 0.4303], ["Si", 0.5, 0.3333, 0.4303], ["Si", 0.6667, 0.6667, 0.4303], ["Si", 0.8333, 0.0, 0.4303], ["Si", 0.6667, 0.1667, 0.4303], ["Si", 0.8333, 0.5, 0.4303], ["Si", 0.0, 0.8333, 0.4303], ["Si", 0.0, 0.3333, 0.4303], ["C", 1.0, 0.5, 0.4168], ["C", 0.1667, 0.8333, 0.4168], ["C", 0.0, 0.0, 0.4168], ["C", 0.1667, 0.3333, 0.4168], ["C", 0.3333, 0.6667, 0.4168], ["C", 0.3333, 0.1667, 0.4168], ["C", 0.5, 0.5, 0.4168], ["C", 0.6667, 0.8333, 0.4168], ["C", 0.5, 1.0, 0.4168], ["C", 0.6667, 0.3333, 0.4168], ["C", 0.8333, 0.6667, 0.4168], ["C", 0.8333, 0.1667, 0.4168], ["Si", 1.0, 0.5, 0.3757], ["Si", 0.1667, 0.8333, 0.3757], ["Si", 0.0, 0.0, 0.3757], ["Si", 0.1667, 0.3333, 0.3757], ["Si", 0.3333, 0.6667, 0.3757], ["Si", 0.3333, 0.1667, 0.3757], ["Si", 0.5, 0.5, 0.3757], ["Si", 0.6667, 0.8333, 0.3757], ["Si", 0.5, 1.0, 0.3757], ["Si", 0.6667, 0.3333, 0.3757], ["Si", 0.8333, 0.6667, 0.3757], ["Si", 0.8333, 0.1667, 0.3757], ["C", 0.1667, 0.6667, 0.3621], ["C", 0.3333, 0.0, 0.3621], ["C", 0.1667, 0.1667, 0.3621], ["C", 0.3333, 0.5, 0.3621], ["C", 0.5, 0.8333, 0.3621], ["C", 0.5, 0.3333, 0.3621], ["C", 0.6667, 0.6667, 0.3621], ["C", 0.8333, 0.0, 0.3621], ["C", 0.6667, 0.1667, 0.3621], ["C", 0.8333, 0.5, 0.3621], ["C", 0.0, 0.8333, 0.3621], ["C", 0.0, 0.3333, 0.3621], ["H", 0.1667, 0.6667, 0.3389], ["H", 0.3333, 0.0, 0.3389], ["H", 0.1667, 0.1667, 0.3389], ["H", 0.3333, 0.5, 0.3389], ["H", 0.5, 0.8333, 0.3389], ["H", 0.5, 0.3333, 0.3389], ["H", 0.6667, 0.6667, 0.3389], ["H", 0.8333, 0.0, 0.3389], ["H", 0.6667, 0.1667, 0.3389], ["H", 0.8333, 0.5, 0.3389], ["H", 0.0, 0.8333, 0.3389], ["H", 0.0, 0.3333, 0.3389], ["Si", 0.9973, 0.4972, 0.0001], ["Si", 0.1613, 0.832, 0.0016], ["Si", 0.9944, 0.9998, 0.9992], ["Si", 0.1646, 0.3371, 0.0003], ["Si", 0.3348, 0.6693, 0.0015], ["Si", 0.3258, 0.167, 0.9978], ["Si", 0.4954, 0.4991, 0.0001], ["Si", 0.6603, 0.8353, 0.9997], ["Si", 0.494, 0.9979, 0.9995], ["Si", 0.6635, 0.3332, 0.0007], ["Si", 0.8272, 0.6649, 0.002], ["Si", 0.8298, 0.1667, 0.0011], ["C", 0.1637, 0.6653, 0.0137], ["C", 0.3283, 0.0019, 0.0125], ["C", 0.1622, 0.1672, 0.0128], ["C", 0.3311, 0.5007, 0.0144], ["C", 0.4978, 0.8357, 0.0149], ["C", 0.4954, 0.3303, 0.0131], ["C", 0.6625, 0.6678, 0.0133], ["C", 0.8296, 0.9998, 0.0134], ["C", 0.6623, 0.1663, 0.0133], ["C", 0.8309, 0.4991, 0.0143], ["C", 0.9945, 0.8331, 0.014], ["C", 0.9973, 0.3329, 0.0139], ["Si", 0.166, 0.6662, 0.0548], ["Si", 0.3328, 0.001, 0.0542], ["Si", 0.1661, 0.1668, 0.0542], ["Si", 0.3331, 0.5, 0.0549], ["Si", 0.4999, 0.8339, 0.055], ["Si", 0.4988, 0.3321, 0.0543], ["Si", 0.6657, 0.667, 0.0546], ["Si", 0.8328, 0.9999, 0.0545], ["Si", 0.6656, 0.1665, 0.0546], ["Si", 0.833, 0.4997, 0.055], ["Si", 0.999, 0.8335, 0.0549], ["Si", 0.9999, 0.3335, 0.0548], ["C", 0.1667, 0.5, 0.0681], ["C", 0.3333, 0.8333, 0.0681], ["C", 0.1667, 1.0, 0.0681], ["C", 0.3333, 0.3333, 0.0681], ["C", 0.5, 0.6667, 0.0681], ["C", 0.5, 0.1667, 0.0681], ["C", 0.6667, 0.5, 0.0681], ["C", 0.8333, 0.8333, 0.0681], ["C", 0.6667, 1.0, 0.0681], ["C", 0.8333, 0.3333, 0.0681], ["C", 0.0, 0.6667, 0.0681], ["C", 0.0, 0.1667, 0.0681], ["Si", 0.1667, 0.5, 0.1092], ["Si", 0.3333, 0.8333, 0.1092], ["Si", 0.1667, 1.0, 0.1092], ["Si", 0.3333, 0.3333, 0.1092], ["Si", 0.5, 0.6667, 0.1092], ["Si", 0.5, 0.1667, 0.1092], ["Si", 0.6667, 0.5, 0.1092], ["Si", 0.8333, 0.8333, 0.1092], ["Si", 0.6667, 1.0, 0.1092], ["Si", 0.8333, 0.3333, 0.1092], ["Si", 0.0, 0.6667, 0.1092], ["Si", 0.0, 0.1667, 0.1092], ["C", 0.1667, 0.6667, 0.1228], ["C", 0.3333, 0.0, 0.1228], ["C", 0.1667, 0.1667, 0.1228], ["C", 0.3333, 0.5, 0.1228], ["C", 0.5, 0.8333, 0.1228], ["C", 0.5, 0.3333, 0.1228], ["C", 0.6667, 0.6667, 0.1228], ["C", 0.8333, 0.0, 0.1228], ["C", 0.6667, 0.1667, 0.1228], ["C", 0.8333, 0.5, 0.1228], ["C", 0.0, 0.8333, 0.1228], ["C", 0.0, 0.3333, 0.1228], ["Si", 0.1667, 0.6667, 0.1638], ["Si", 0.3333, 0.0, 0.1638], ["Si", 0.1667, 0.1667, 0.1638], ["Si", 0.3333, 0.5, 0.1638], ["Si", 0.5, 0.8333, 0.1638], ["Si", 0.5, 0.3333, 0.1638], ["Si", 0.6667, 0.6667, 0.1638], ["Si", 0.8333, 0.0, 0.1638], ["Si", 0.6667, 0.1667, 0.1638], ["Si", 0.8333, 0.5, 0.1638], ["Si", 0.0, 0.8333, 0.1638], ["Si", 0.0, 0.3333, 0.1638], ["C", 1.0, 0.5, 0.1773], ["C", 0.1667, 0.8333, 0.1773], ["C", 0.0, 0.0, 0.1773], ["C", 0.1667, 0.3333, 0.1773], ["C", 0.3333, 0.6667, 0.1773], ["C", 0.3333, 0.1667, 0.1773], ["C", 0.5, 0.5, 0.1773], ["C", 0.6667, 0.8333, 0.1773], ["C", 0.5, 1.0, 0.1773], ["C", 0.6667, 0.3333, 0.1773], ["C", 0.8333, 0.6667, 0.1773], ["C", 0.8333, 0.1667, 0.1773], ["Si", 1.0, 0.5, 0.2183], ["Si", 0.1667, 0.8333, 0.2183], ["Si", 0.0, 0.0, 0.2183], ["Si", 0.1667, 0.3333, 0.2183], ["Si", 0.3333, 0.6667, 0.2183], ["Si", 0.3333, 0.1667, 0.2183], ["Si", 0.5, 0.5, 0.2183], ["Si", 0.6667, 0.8333, 0.2183], ["Si", 0.5, 1.0, 0.2183], ["Si", 0.6667, 0.3333, 0.2183], ["Si", 0.8333, 0.6667, 0.2183], ["Si", 0.8333, 0.1667, 0.2183], ["C", 0.1667, 0.6667, 0.232], ["C", 0.3333, 0.0, 0.232], ["C", 0.1667, 0.1667, 0.232], ["C", 0.3333, 0.5, 0.232], ["C", 0.5, 0.8333, 0.232], ["C", 0.5, 0.3333, 0.232], ["C", 0.6667, 0.6667, 0.232], ["C", 0.8333, 0.0, 0.232], ["C", 0.6667, 0.1667, 0.232], ["C", 0.8333, 0.5, 0.232], ["C", 0.0, 0.8333, 0.232], ["C", 0.0, 0.3333, 0.232], ["H", 0.1667, 0.6667, 0.2552], ["H", 0.3333, 0.0, 0.2552], ["H", 0.1667, 0.1667, 0.2552], ["H", 0.3333, 0.5, 0.2552], ["H", 0.5, 0.8333, 0.2552], ["H", 0.5, 0.3333, 0.2552], ["H", 0.6667, 0.6667, 0.2552], ["H", 0.8333, 0.0, 0.2552], ["H", 0.6667, 0.1667, 0.2552], ["H", 0.8333, 0.5, 0.2552], ["H", 0.0, 0.8333, 0.2552], ["H", 0.0, 0.3333, 0.2552], ["O", 0.8397, 0.1609, 0.6303], ["Ho", 0.6226, 0.4995, 0.7275], ["O", 0.9764, 0.332, 0.6891], ["O", 0.0061, 0.5024, 0.6298], ["O", 0.832, 0.4644, 0.8642], ["N", 0.7067, 0.6291, 0.8452], ["O", 0.8356, 0.6867, 0.7447], ["Al", 0.8239, 0.3226, 0.9468], ["O", 0.7371, 0.2136, 0.731], ["Al", 0.1554, 0.1693, 0.644], ["N", 0.1521, 0.1906, 0.6828], ["N", 0.494, 0.4858, 0.9636], ["Al", 0.4788, 0.8405, 0.8871], ["O", 0.2984, 0.3926, 0.9125], ["N", 0.989, 0.4925, 0.9619], ["N", 0.3655, 0.8241, 0.6857], ["O", 0.5666, 0.8051, 0.8145], ["Al", 0.4881, 0.8434, 0.945], ["O", 0.0267, 0.2881, 0.7795], ["Ho", 0.4415, 0.9205, 0.7807], ["Ho", 0.4881, 0.3197, 0.6628], ["O", 0.5481, 0.8713, 0.7428], ["Ho", 0.0305, 0.1724, 0.8232], ["Al", 0.9885, 0.6563, 0.9515], ["O", 0.3489, 0.9762, 0.7448], ["Al", 0.9804, 0.9908, 0.8772], ["Ho", 0.8375, 0.6526, 0.8881], ["O", 0.3138, 0.6304, 0.7754], ["Ho", 0.6818, 0.0543, 0.8379], ["O", 0.893, 0.8681, 0.9074], ["O", 0.8433, 0.9212, 0.6776], ["Al", 0.8463, 0.1853, 0.7079], ["O", 0.6956, 0.4854, 0.6832], ["O", 0.0859, 0.4356, 0.8903], ["O", 0.3281, 0.6558, 0.6274], ["O", 0.514, 0.3109, 0.8445], ["O", 0.2042, 0.4391, 0.7304], ["O", 0.0167, 0.14, 0.9019], ["O", 0.0043, 0.6147, 0.6919], ["O", 0.3058, 0.1733, 0.9613], ["Ho", 0.397, 0.6666, 0.7151], ["Ho", 0.2949, 0.1394, 0.7244], ["Al", 0.9015, 0.3567, 0.8778], ["O", 0.6807, 0.3491, 0.9637], ["Ho", 0.8238, 0.0153, 0.9313], ["O", 0.3496, 0.7571, 0.915], ["Ho", 0.3313, 0.0723, 0.8525], ["O", 0.1216, 0.028, 0.8289], ["Al", 0.3341, 0.5073, 0.6415], ["O", 0.8167, 0.2775, 0.9112], ["O", 0.3494, 0.6823, 0.9663], ["O", 0.7131, 0.07, 0.6831], ["O", 0.0689, 0.8147, 0.7832], ["O", 0.6033, 0.6836, 0.7063], ["Al", 0.1697, 0.9968, 0.7931], ["Ho", 0.8473, 0.4235, 0.6649], ["O", 0.8887, 0.2469, 0.8479], ["O", 0.6774, 0.8482, 0.631], ["Ho", 0.4374, 0.2982, 0.7931], ["Al", 0.3761, 0.9571, 0.6565], ["O", 0.3137, 0.1705, 0.6296], ["Al", 0.1518, 0.3558, 0.6956], ["O", 0.0275, 0.708, 0.9164], ["Ho", 0.4473, 0.4796, 0.8602], ["O", 0.5638, 0.3157, 0.7569], ["O", 0.4132, 0.48, 0.8134], ["O", 0.2103, 0.8533, 0.633], ["O", 0.159, 0.0047, 0.8848], ["Al", 0.1452, 0.3081, 0.889], ["O", 0.6652, 0.3317, 0.6316], ["Ho", 0.5233, 0.0227, 0.7124], ["O", 0.6053, 0.6481, 0.7697], ["Ho", 0.8382, 0.7079, 0.7924], ["O", 0.4229, 0.3558, 0.7063], ["N", 0.8353, 0.9619, 0.8504], ["O", 0.3523, 0.0476, 0.8056], ["Ho", 0.742, 0.8484, 0.7407], ["N", 0.5005, 0.5098, 0.6344], ["O", 0.9861, 0.9944, 0.9638], ["Al", 0.7707, 0.0078, 0.653], ["O", 0.273, 0.5149, 0.6763], ["O", 0.829, 0.1779, 0.9654], ["O", 0.1834, 0.3378, 0.628], ["O", 0.4848, 0.9846, 0.9647], ["O", 0.8471, 0.6632, 0.631], ["Ho", 0.7843, 0.3226, 0.7721], ["O", 0.5199, 0.7166, 0.8698], ["Al", 0.3269, 0.3455, 0.9479], ["Ho", 0.7097, 0.6883, 0.6612], ["O", 0.933, 0.0974, 0.7261], ["O", 0.4134, 0.1012, 0.6817], ["O", 0.6118, 0.9316, 0.9144], ["O", 0.2116, 0.2972, 0.8555], ["O", 0.6588, 0.5056, 0.9115], ["Al", 0.0033, 0.0236, 0.6964], ["O", 0.4717, 0.9688, 0.8633], ["O", 0.1787, 0.3541, 0.9645], ["O", 0.006, 0.5209, 0.7593], ["O", 0.137, 0.8172, 0.9662], ["N", 0.2069, 0.1597, 0.7708], ["Al", 0.4696, 0.6389, 0.793], ["O", 0.0739, 0.9411, 0.7177], ["O", 0.5088, 0.009, 0.6301], ["O", 0.6476, 0.1124, 0.796], ["O", 0.6494, 0.8469, 0.9645], ["O", 0.0074, 0.0205, 0.6288], ["O", 0.7478, 0.4661, 0.8023], ["Al", 0.1395, 0.4727, 0.7632], ["Ho", 0.1718, 0.6623, 0.6616], ["Al", 0.6527, 0.4979, 0.948], ["O", 0.8956, 0.9714, 0.7794], ["Al", 0.703, 0.4547, 0.8387], ["O", 0.8233, 0.6464, 0.965], ["Ho", 0.1956, 0.5456, 0.9308], ["Al", 0.6727, 0.7809, 0.8444], ["Ho", 0.0516, 0.7325, 0.7341], ["Ho", 0.1176, 0.955, 0.9301], ["Al", 0.026, 0.1337, 0.7614]]}, "structure_after_r2scan": {"lattice_angstrom": [[9.228, 5.328, 0.0], [-9.228, 5.328, 0.0], [0.0, 0.0, 46.13]], "sites_fractional": [["Si", 0.002, 0.5002, 0.5943], ["Si", 0.1772, 0.8378, 0.5966], ["Si", 0.9998, 0.0004, 0.5931], ["Si", 0.1697, 0.3345, 0.5912], ["Si", 0.3358, 0.6675, 0.5919], ["Si", 0.3342, 0.1672, 0.5931], ["Si", 0.5072, 0.5017, 0.5959], ["Si", 0.6705, 0.8344, 0.5945], ["Si", 0.5055, 0.0028, 0.5946], ["Si", 0.6701, 0.332, 0.5956], ["Si", 0.8401, 0.6662, 0.5955], ["Si", 0.8362, 0.1655, 0.5947], ["C", 0.1685, 0.6689, 0.5808], ["C", 0.3376, 0.0021, 0.5809], ["C", 0.1678, 0.1665, 0.5793], ["C", 0.3386, 0.5009, 0.5798], ["C", 0.5037, 0.8347, 0.5808], ["C", 0.5033, 0.3338, 0.5815], ["C", 0.6719, 0.6679, 0.5816], ["C", 0.8342, 0.9994, 0.5799], ["C", 0.6711, 0.1677, 0.5809], ["C", 0.8354, 0.4989, 0.5809], ["C", 0.007, 0.8352, 0.5822], ["C", 0.002, 0.3337, 0.5806], ["Si", 0.1663, 0.6675, 0.5397], ["Si", 0.3337, 0.0, 0.5398], ["Si", 0.1666, 0.1663, 0.5389], ["Si", 0.3349, 0.5001, 0.5392], ["Si", 0.5011, 0.8339, 0.5397], ["Si", 0.5009, 0.3337, 0.54], ["Si", 0.6674, 0.6666, 0.5402], ["Si", 0.833, 0.9996, 0.5394], ["Si", 0.6674, 0.167, 0.5399], ["Si", 0.8333, 0.4995, 0.54], ["Si", 0.0016, 0.8333, 0.5403], ["Si", 0.9996, 0.3332, 0.5395], ["C", 0.1667, 0.5, 0.526], ["C", 0.3333, 0.8333, 0.526], ["C", 0.1667, 1.0, 0.526], ["C", 0.3333, 0.3333, 0.526], ["C", 0.5, 0.6667, 0.526], ["C", 0.5, 0.1667, 0.526], ["C", 0.6667, 0.5, 0.526], ["C", 0.8333, 0.8333, 0.526], ["C", 0.6667, 1.0, 0.526], ["C", 0.8333, 0.3333, 0.526], ["C", 0.0, 0.6667, 0.526], ["C", 0.0, 0.1667, 0.526], ["Si", 0.1667, 0.5, 0.4849], ["Si", 0.3333, 0.8333, 0.4849], ["Si", 0.1667, 1.0, 0.4849], ["Si", 0.3333, 0.3333, 0.4849], ["Si", 0.5, 0.6667, 0.4849], ["Si", 0.5, 0.1667, 0.4849], ["Si", 0.6667, 0.5, 0.4849], ["Si", 0.8333, 0.8333, 0.4849], ["Si", 0.6667, 1.0, 0.4849], ["Si", 0.8333, 0.3333, 0.4849], ["Si", 0.0, 0.6667, 0.4849], ["Si", 0.0, 0.1667, 0.4849], ["C", 0.1667, 0.6667, 0.4712], ["C", 0.3333, 0.0, 0.4712], ["C", 0.1667, 0.1667, 0.4712], ["C", 0.3333, 0.5, 0.4712], ["C", 0.5, 0.8333, 0.4712], ["C", 0.5, 0.3333, 0.4712], ["C", 0.6667, 0.6667, 0.4712], ["C", 0.8333, 0.0, 0.4712], ["C", 0.6667, 0.1667, 0.4712], ["C", 0.8333, 0.5, 0.4712], ["C", 0.0, 0.8333, 0.4712], ["C", 0.0, 0.3333, 0.4712], ["Si", 0.1667, 0.6667, 0.4303], ["Si", 0.3333, 0.0, 0.4303], ["Si", 0.1667, 0.1667, 0.4303], ["Si", 0.3333, 0.5, 0.4303], ["Si", 0.5, 0.8333, 0.4303], ["Si", 0.5, 0.3333, 0.4303], ["Si", 0.6667, 0.6667, 0.4303], ["Si", 0.8333, 0.0, 0.4303], ["Si", 0.6667, 0.1667, 0.4303], ["Si", 0.8333, 0.5, 0.4303], ["Si", 0.0, 0.8333, 0.4303], ["Si", 0.0, 0.3333, 0.4303], ["C", 1.0, 0.5, 0.4168], ["C", 0.1667, 0.8333, 0.4168], ["C", 0.0, 0.0, 0.4168], ["C", 0.1667, 0.3333, 0.4168], ["C", 0.3333, 0.6667, 0.4168], ["C", 0.3333, 0.1667, 0.4168], ["C", 0.5, 0.5, 0.4168], ["C", 0.6667, 0.8333, 0.4168], ["C", 0.5, 1.0, 0.4168], ["C", 0.6667, 0.3333, 0.4168], ["C", 0.8333, 0.6667, 0.4168], ["C", 0.8333, 0.1667, 0.4168], ["Si", 1.0, 0.5, 0.3757], ["Si", 0.1667, 0.8333, 0.3757], ["Si", 0.0, 0.0, 0.3757], ["Si", 0.1667, 0.3333, 0.3757], ["Si", 0.3333, 0.6667, 0.3757], ["Si", 0.3333, 0.1667, 0.3757], ["Si", 0.5, 0.5, 0.3757], ["Si", 0.6667, 0.8333, 0.3757], ["Si", 0.5, 1.0, 0.3757], ["Si", 0.6667, 0.3333, 0.3757], ["Si", 0.8333, 0.6667, 0.3757], ["Si", 0.8333, 0.1667, 0.3757], ["C", 0.1667, 0.6667, 0.3621], ["C", 0.3333, 0.0, 0.3621], ["C", 0.1667, 0.1667, 0.3621], ["C", 0.3333, 0.5, 0.3621], ["C", 0.5, 0.8333, 0.3621], ["C", 0.5, 0.3333, 0.3621], ["C", 0.6667, 0.6667, 0.3621], ["C", 0.8333, 0.0, 0.3621], ["C", 0.6667, 0.1667, 0.3621], ["C", 0.8333, 0.5, 0.3621], ["C", 0.0, 0.8333, 0.3621], ["C", 0.0, 0.3333, 0.3621], ["H", 0.1667, 0.6667, 0.3389], ["H", 0.3333, 0.0, 0.3389], ["H", 0.1667, 0.1667, 0.3389], ["H", 0.3333, 0.5, 0.3389], ["H", 0.5, 0.8333, 0.3389], ["H", 0.5, 0.3333, 0.3389], ["H", 0.6667, 0.6667, 0.3389], ["H", 0.8333, 0.0, 0.3389], ["H", 0.6667, 0.1667, 0.3389], ["H", 0.8333, 0.5, 0.3389], ["H", 0.0, 0.8333, 0.3389], ["H", 0.0, 0.3333, 0.3389], ["Si", 0.9976, 0.4962, 0.9995], ["Si", 0.1616, 0.831, 0.0008], ["Si", 0.9944, 0.9986, 0.9986], ["Si", 0.1648, 0.3355, 0.0002], ["Si", 0.3349, 0.6682, 0.0012], ["Si", 0.3258, 0.1649, 0.9975], ["Si", 0.4952, 0.4975, 0.9995], ["Si", 0.6606, 0.8337, 0.9993], ["Si", 0.4943, 0.9959, 0.9987], ["Si", 0.6635, 0.3317, 0.0006], ["Si", 0.8278, 0.6639, 0.0015], ["Si", 0.8297, 0.1653, 0.0006], ["C", 0.164, 0.6647, 0.0133], ["C", 0.3288, 0.0001, 0.012], ["C", 0.1621, 0.1656, 0.0126], ["C", 0.3312, 0.4997, 0.0142], ["C", 0.4981, 0.8343, 0.0146], ["C", 0.4954, 0.329, 0.0129], ["C", 0.6628, 0.6666, 0.0129], ["C", 0.8297, 0.9988, 0.013], ["C", 0.6621, 0.1647, 0.013], ["C", 0.8311, 0.4982, 0.014], ["C", 0.9951, 0.8323, 0.0135], ["C", 0.9972, 0.3317, 0.0135], ["Si", 0.166, 0.6659, 0.0545], ["Si", 0.3328, 0.0006, 0.0539], ["Si", 0.1659, 0.1663, 0.054], ["Si", 0.3333, 0.4999, 0.0547], ["Si", 0.5, 0.8337, 0.0548], ["Si", 0.4987, 0.3318, 0.0542], ["Si", 0.6657, 0.6668, 0.0543], ["Si", 0.8328, 0.9997, 0.0542], ["Si", 0.6654, 0.166, 0.0543], ["Si", 0.8332, 0.4995, 0.0548], ["Si", 0.9989, 0.8334, 0.0546], ["Si", 0.9999, 0.3333, 0.0546], ["C", 0.1667, 0.5, 0.0681], ["C", 0.3333, 0.8333, 0.0681], ["C", 0.1667, 1.0, 0.0681], ["C", 0.3333, 0.3333, 0.0681], ["C", 0.5, 0.6667, 0.0681], ["C", 0.5, 0.1667, 0.0681], ["C", 0.6667, 0.5, 0.0681], ["C", 0.8333, 0.8333, 0.0681], ["C", 0.6667, 1.0, 0.0681], ["C", 0.8333, 0.3333, 0.0681], ["C", 0.0, 0.6667, 0.0681], ["C", 0.0, 0.1667, 0.0681], ["Si", 0.1667, 0.5, 0.1092], ["Si", 0.3333, 0.8333, 0.1092], ["Si", 0.1667, 1.0, 0.1092], ["Si", 0.3333, 0.3333, 0.1092], ["Si", 0.5, 0.6667, 0.1092], ["Si", 0.5, 0.1667, 0.1092], ["Si", 0.6667, 0.5, 0.1092], ["Si", 0.8333, 0.8333, 0.1092], ["Si", 0.6667, 1.0, 0.1092], ["Si", 0.8333, 0.3333, 0.1092], ["Si", 0.0, 0.6667, 0.1092], ["Si", 0.0, 0.1667, 0.1092], ["C", 0.1667, 0.6667, 0.1228], ["C", 0.3333, 0.0, 0.1228], ["C", 0.1667, 0.1667, 0.1228], ["C", 0.3333, 0.5, 0.1228], ["C", 0.5, 0.8333, 0.1228], ["C", 0.5, 0.3333, 0.1228], ["C", 0.6667, 0.6667, 0.1228], ["C", 0.8333, 0.0, 0.1228], ["C", 0.6667, 0.1667, 0.1228], ["C", 0.8333, 0.5, 0.1228], ["C", 0.0, 0.8333, 0.1228], ["C", 0.0, 0.3333, 0.1228], ["Si", 0.1667, 0.6667, 0.1638], ["Si", 0.3333, 0.0, 0.1638], ["Si", 0.1667, 0.1667, 0.1638], ["Si", 0.3333, 0.5, 0.1638], ["Si", 0.5, 0.8333, 0.1638], ["Si", 0.5, 0.3333, 0.1638], ["Si", 0.6667, 0.6667, 0.1638], ["Si", 0.8333, 0.0, 0.1638], ["Si", 0.6667, 0.1667, 0.1638], ["Si", 0.8333, 0.5, 0.1638], ["Si", 0.0, 0.8333, 0.1638], ["Si", 0.0, 0.3333, 0.1638], ["C", 1.0, 0.5, 0.1773], ["C", 0.1667, 0.8333, 0.1773], ["C", 0.0, 0.0, 0.1773], ["C", 0.1667, 0.3333, 0.1773], ["C", 0.3333, 0.6667, 0.1773], ["C", 0.3333, 0.1667, 0.1773], ["C", 0.5, 0.5, 0.1773], ["C", 0.6667, 0.8333, 0.1773], ["C", 0.5, 1.0, 0.1773], ["C", 0.6667, 0.3333, 0.1773], ["C", 0.8333, 0.6667, 0.1773], ["C", 0.8333, 0.1667, 0.1773], ["Si", 1.0, 0.5, 0.2183], ["Si", 0.1667, 0.8333, 0.2183], ["Si", 0.0, 0.0, 0.2183], ["Si", 0.1667, 0.3333, 0.2183], ["Si", 0.3333, 0.6667, 0.2183], ["Si", 0.3333, 0.1667, 0.2183], ["Si", 0.5, 0.5, 0.2183], ["Si", 0.6667, 0.8333, 0.2183], ["Si", 0.5, 1.0, 0.2183], ["Si", 0.6667, 0.3333, 0.2183], ["Si", 0.8333, 0.6667, 0.2183], ["Si", 0.8333, 0.1667, 0.2183], ["C", 0.1667, 0.6667, 0.232], ["C", 0.3333, 0.0, 0.232], ["C", 0.1667, 0.1667, 0.232], ["C", 0.3333, 0.5, 0.232], ["C", 0.5, 0.8333, 0.232], ["C", 0.5, 0.3333, 0.232], ["C", 0.6667, 0.6667, 0.232], ["C", 0.8333, 0.0, 0.232], ["C", 0.6667, 0.1667, 0.232], ["C", 0.8333, 0.5, 0.232], ["C", 0.0, 0.8333, 0.232], ["C", 0.0, 0.3333, 0.232], ["H", 0.1667, 0.6667, 0.2552], ["H", 0.3333, 0.0, 0.2552], ["H", 0.1667, 0.1667, 0.2552], ["H", 0.3333, 0.5, 0.2552], ["H", 0.5, 0.8333, 0.2552], ["H", 0.5, 0.3333, 0.2552], ["H", 0.6667, 0.6667, 0.2552], ["H", 0.8333, 0.0, 0.2552], ["H", 0.6667, 0.1667, 0.2552], ["H", 0.8333, 0.5, 0.2552], ["H", 0.0, 0.8333, 0.2552], ["H", 0.0, 0.3333, 0.2552], ["O", 0.8391, 0.1572, 0.63], ["Ho", 0.6241, 0.4922, 0.7263], ["O", 0.9823, 0.3236, 0.688], ["O", 0.0045, 0.4991, 0.6298], ["O", 0.8317, 0.4643, 0.8637], ["N", 0.7048, 0.6252, 0.8433], ["O", 0.8402, 0.6784, 0.7423], ["Al", 0.823, 0.3202, 0.9465], ["O", 0.744, 0.2105, 0.7293], ["Al", 0.1576, 0.1667, 0.6433], ["N", 0.1574, 0.1833, 0.682], ["N", 0.4935, 0.4835, 0.963], ["Al", 0.479, 0.8342, 0.8861], ["O", 0.293, 0.3866, 0.9126], ["N", 0.99, 0.4908, 0.961], ["N", 0.3672, 0.8155, 0.6854], ["O", 0.5701, 0.799, 0.8115], ["Al", 0.4886, 0.8381, 0.9443], ["O", 0.0377, 0.277, 0.7792], ["Ho", 0.4605, 0.9227, 0.7797], ["Ho", 0.4918, 0.3124, 0.6619], ["O", 0.5578, 0.866, 0.7411], ["Ho", 0.0329, 0.1716, 0.8234], ["Al", 0.9887, 0.6544, 0.9506], ["O", 0.378, 0.9876, 0.7442], ["Al", 0.9738, 0.9889, 0.8771], ["Ho", 0.832, 0.6495, 0.8872], ["O", 0.3209, 0.624, 0.7719], ["Ho", 0.6867, 0.0566, 0.8382], ["O", 0.8871, 0.8662, 0.9067], ["O", 0.8522, 0.9072, 0.6777], ["Al", 0.8551, 0.1779, 0.7076], ["O", 0.6979, 0.4777, 0.6822], ["O", 0.0846, 0.4366, 0.8906], ["O", 0.3277, 0.6502, 0.6272], ["O", 0.5133, 0.3072, 0.842], ["O", 0.2098, 0.4295, 0.7296], ["O", 0.0094, 0.1392, 0.9005], ["O", 0.0031, 0.6017, 0.6912], ["O", 0.3057, 0.1701, 0.9609], ["Ho", 0.398, 0.6595, 0.7155], ["Ho", 0.3037, 0.1269, 0.7228], ["Al", 0.9012, 0.3575, 0.8779], ["O", 0.6803, 0.3466, 0.9635], ["Ho", 0.8222, 0.0127, 0.9316], ["O", 0.3517, 0.7463, 0.9142], ["Ho", 0.3326, 0.0681, 0.8513], ["O", 0.1392, 0.0407, 0.8259], ["Al", 0.3379, 0.5047, 0.6415], ["O", 0.8129, 0.2763, 0.9108], ["O", 0.3495, 0.6798, 0.9659], ["O", 0.7267, 0.0583, 0.6826], ["O", 0.0728, 0.8071, 0.7814], ["O", 0.6002, 0.6718, 0.7051], ["Al", 0.1772, 0.9891, 0.7913], ["Ho", 0.8483, 0.4113, 0.6648], ["O", 0.8891, 0.2465, 0.8481], ["O", 0.6839, 0.8442, 0.6306], ["Ho", 0.4361, 0.285, 0.7916], ["Al", 0.3764, 0.9479, 0.6563], ["O", 0.3135, 0.1656, 0.629], ["Al", 0.1574, 0.348, 0.6951], ["O", 0.0215, 0.7102, 0.9155], ["Ho", 0.4456, 0.477, 0.8559], ["O", 0.5765, 0.3177, 0.7573], ["O", 0.4144, 0.4716, 0.8099], ["O", 0.2094, 0.8453, 0.6329], ["O", 0.1531, 0.0023, 0.8832], ["Al", 0.143, 0.3081, 0.8885], ["O", 0.6683, 0.3293, 0.6311], ["Ho", 0.5342, 0.0153, 0.7106], ["O", 0.6127, 0.6441, 0.767], ["Ho", 0.8411, 0.7052, 0.7899], ["O", 0.4288, 0.3436, 0.7053], ["N", 0.8389, 0.9606, 0.848], ["O", 0.3588, 0.0372, 0.8048], ["Ho", 0.7468, 0.8397, 0.7377], ["N", 0.5024, 0.5046, 0.6338], ["O", 0.9849, 0.9923, 0.9629], ["Al", 0.7913, 0.0035, 0.6521], ["O", 0.2766, 0.51, 0.6762], ["O", 0.829, 0.1759, 0.9648], ["O", 0.1861, 0.336, 0.6278], ["O", 0.4867, 0.9811, 0.9638], ["O", 0.847, 0.6625, 0.6304], ["Ho", 0.7854, 0.3201, 0.7709], ["O", 0.5197, 0.7136, 0.867], ["Al", 0.3263, 0.3408, 0.9477], ["Ho", 0.7082, 0.6782, 0.6607], ["O", 0.9421, 0.0882, 0.7253], ["O", 0.4223, 0.0955, 0.6807], ["O", 0.6127, 0.9254, 0.9133], ["O", 0.2097, 0.3035, 0.8545], ["O", 0.6625, 0.5015, 0.9114], ["Al", 0.0136, 0.0134, 0.6959], ["O", 0.473, 0.9648, 0.8623], ["O", 0.1795, 0.352, 0.9645], ["O", 0.0091, 0.5071, 0.7577], ["O", 0.1362, 0.8156, 0.9653], ["N", 0.2159, 0.1475, 0.7676], ["Al", 0.4756, 0.6336, 0.79], ["O", 0.0888, 0.9287, 0.715], ["O", 0.5065, 0.0046, 0.6296], ["O", 0.6615, 0.1119, 0.7954], ["O", 0.6502, 0.8441, 0.9638], ["O", 0.0023, 0.0223, 0.6286], ["O", 0.7615, 0.4686, 0.8015], ["Al", 0.1441, 0.4611, 0.7622], ["Ho", 0.1732, 0.6537, 0.6616], ["Al", 0.6528, 0.4953, 0.9479], ["O", 0.8994, 0.9532, 0.7766], ["Al", 0.7062, 0.4539, 0.8372], ["O", 0.8237, 0.6441, 0.9646], ["Ho", 0.1984, 0.5371, 0.9315], ["Al", 0.6747, 0.7792, 0.8422], ["Ho", 0.0514, 0.7178, 0.733], ["Ho", 0.11, 0.9483, 0.9289], ["Al", 0.0331, 0.1208, 0.7608]]}, "definitions": "The barrier for holes is the channel's valence edge less the insulator's, and that for electrons is the insulator's conduction edge less the channel's. By our own rule, the glass's valence edge passes over one filled level for every 20 anions, which in oxides usually puts it 0.2 to 0.7 eV under the highest, and with nitrogen can put it further. Its conduction edge passes over up to as many empty levels that are spread over fewer than ten atoms.", "run_times": ["r²SCAN and HSE06 on the channel's crystal in our DFT code (8 atoms): 8 s on 16 vCPUs (Intel Xeon).", "melt, quench and vibrations of the glass with PET-MAD, 6 runs (107 atoms): 2,493 to 2,924 s each on 4 vCPUs (AMD EPYC).", "r²SCAN relaxation of the glass in our DFT code, 6 runs (107 atoms): 210 to 555 s each on 16 vCPUs (Intel Xeon).", "levels of the glass in our DFT code, once with HSE06 and twice with dielectric-dependent PBE0, 6 runs (107 atoms): 309 to 579 s each on 16 vCPUs (Intel Xeon).", "melt and quench of the insulator on the channel with PET-MAD, 10 runs (286 atoms): 838 to 1,569 s each on 16 vCPUs (AMD EPYC, Intel Xeon).", "r²SCAN relaxation of the stack in our DFT code, 10 runs (382 atoms): 249 to 784 s each on 16 vCPUs (Intel Xeon)."]}